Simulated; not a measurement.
{"formula": "NaCr3S5", "space_group": "C2/m", "property": "relaxed structure and formation energy", "method": {"name": "r²SCAN", "program": "dft", "known_error": "On compounds other than oxides and halides in our tests, it missed measured formation enthalpies by 0.06 eV per atom and volumes by 1.6% on average. Its competing phases and elements may have used any of our builds. Put on one zero, their energies agreed within 0.13 meV per atom in nine of ten, but about one magnetic run in fifty ended in another state."}, "notes": ["A learned potential took the relaxation's first steps, and DFT finished it. No distortion of lower symmetry was looked for, except any that an order of spins or orbitals brings, so the crystal may be unstable against one.", "The hull is built from a list of measured and predicted phases of these elements, in the same method. Most of those were relaxed by a learned potential and then loosely by DFT, which in a few left the potential's cell as it was.", "In our tests the cohesive energies of 22 transition metals missed by 0.4 eV per atom on average, and a compound carries its elements' errors in proportion.", "A label such as Cr1 counts that element's sites, in the structure's order.", "The formation energy is relative to bcc Na, antiferromagnetic bcc Cr and orthorhombic S₈.", "Our list of phases has no other structure of this formula, so none was compared.", "Its gap is called direct or indirect in the zone of the magnetic cell, which is twice as large as the crystal's primitive cell and folds its bands.", "r²SCAN can choose the wrong magnetic order, or give one to a crystal that really has none."], "caution": "Some of these results are doubtful; see the notes after them.", "values": {"formation_energy_eV_per_atom": -1.126, "energy_above_hull_meV_per_atom": 18, "cohesive_energy_eV_per_atom": 4.05, "band_gap_eV": 1.3, "gap_is_direct": false, "least_direct_gap_eV": 1.44, "density_g_per_cm3": 3.37, "volume_Å3_per_atom": 18.6, "magnetic_order": "antiferromagnetic", "kind_of_order_is_decided_in_this_method": true, "net_moment_μB_per_formula_unit": 0.0, "dimensions_of_bonding": 3, "is_polar": false, "nearest_neighbours_Å": {"Cr–S": 2.34, "Na–S": 2.94}, "neighbours": {"Na": "7 S at 2.94 to 3.43 Å [1 more S at 3.80 Å]", "Cr1": "6 S (2 at 2.40 and 4 at 2.44 Å) [CrS₆ octahedron, angles 84 to 96°]", "Cr2": "6 S (4 at 2.35 and 2 at 2.48 Å) [CrS₆ octahedron, angles 84 to 96°]", "Cr3": "6 S (1 at 2.34, 3 at 2.37 and 2 at 2.46 Å) and 1 Cr at 2.91 Å [CrS₆ octahedron, angles 87 to 95°]", "Cr4": "6 S at 2.38 to 2.51 Å and 1 Cr at 2.91 Å [CrS₆ octahedron, angles 83 to 99°]", "S1": "5 Cr (1 at 2.40, 2 at 2.46 and 2 at 2.51 Å)", "S2": "3 Cr (2 at 2.38 and 1 at 2.48 Å) and 2 Na at 3.43 Å", "S3": "3 Cr (1 at 2.34 and 2 at 2.37 Å) and 2 Na at 2.94 Å", "S4": "3 Cr (1 at 2.39 and 2 at 2.44 Å) and 2 Na at 2.97 Å", "S5": "4 Cr (2 at 2.35, 1 at 2.37 and 1 at 2.42 Å) and 1 Na at 3.23 Å"}, "shortest_distances_of_other_pairs_Å": {"Na–Na": 3.5, "Na–Cr": 3.65}, "lowest_mixture_of_other_formulas": [{"formula": "Cr2S3", "space_group": "R-3", "share_of_atoms": 0.556, "formation_energy_eV_per_atom": -1.044, "structure_is_from": "the Materials Project"}, {"formula": "NaCrS2", "space_group": "R-3m", "share_of_atoms": 0.444, "formation_energy_eV_per_atom": -1.269, "structure_is_from": "the Materials Project"}], "energy_above_that_mixture_meV_per_atom": 18}, "structure": {"cell": {"a": 19.073, "b": 3.499, "c": 12.123, "beta": 124.16}, "sites": [["Na", "4i", 0.2395, 0, 0.2983], ["Cr", "2a", 0, 0, 0], ["Cr", "2c", 0, 0, 0.5], ["Cr", "4i", 0.338, 0, 0.1127], ["Cr", "4i", 0.4779, 0, 0.72], ["S", "4i", 0.0715, 0, 0.8881], ["S", "4i", 0.1017, 0, 0.4339], ["S", "4i", 0.2433, 0, 0.8805], ["S", "4i", 0.4128, 0, 0.8403], ["S", "4i", 0.4251, 0, 0.3489]], "relaxed_in": "r²SCAN", "before_relaxation": {"source": "a guess, made by putting other elements into another crystal's structure, and relaxing or resizing it with learned potentials", "space_group": "C2/m", "cell": {"a": 19.166, "b": 3.512, "c": 12.179, "beta": 124.01}, "sites": [["Na", "4i", 0.2355, 0, 0.2894], ["Cr", "2a", 0, 0, 0], ["Cr", "2c", 0, 0, 0.5], ["Cr", "4i", 0.3371, 0, 0.1118], ["Cr", "4i", 0.4738, 0, 0.7176], ["S", "4i", 0.0707, 0, 0.8866], ["S", "4i", 0.1021, 0, 0.4356], ["S", "4i", 0.2431, 0, 0.8801], ["S", "4i", 0.4122, 0, 0.8422], ["S", "4i", 0.4278, 0, 0.3475]]}}, "notes_on_the_results": {"notes": ["Through its 7 S, Na shares faces with 2 Na and 1 Cr, edges with 4 Cr, and corners with 11 Cr. Through its 6 S, each Cr shares faces with 0 to 1 Na and 0 to 1 Cr, edges with 0 to 4 Na and 4 to 6 Cr, and corners with 0 to 5 Na and 2 to 6 Cr (Cr–S–Cr 129 to 132°).", "The relaxed crystal is itself among the listed phases, one built by analogy with a form of KCr₃S₅.", "In its magnetic order, a distortion shifts atoms by up to 0.04 Å, which is averaged out in the structure that is given.", "Without a U, the gap in r²SCAN of a compound with moments on an open d shell can be several times too narrow."]}, "run_times": {"relaxation_and_ground_state": ["The learned potential PET-OMat, first guess at the structure, which DFT may not use (18 atoms): 10 s on 4 vCPUs (Intel Xeon).", "r²SCAN single point, 23 runs (18 atoms, 40 k-points): from 17 s (light settings) to 40 s (spin-polarised, light settings) on 4 vCPUs (Intel Xeon), summing to 12 min.", "r²SCAN single point, 23 runs (spin-polarised): from 6 s (36 atoms, 20 k-points, light settings) to 82 s (36 atoms, 90 k-points) on 16 vCPUs, summing to 7.7 min.", "r²SCAN relaxation, 3 runs (spin-polarised): from 11 s (18 atoms, 40 k-points, 6 steps) to 67 s (36 atoms, 20 k-points, 7 steps) on 16 vCPUs, summing to 94 s.", "r²SCAN single point with band energies, 2 runs (36 atoms, 90 k-points, spin-polarised): 76 s (bands at 14 k-points) and 3.2 min (bands at 52 k-points) on 16 vCPUs.", "Together these used 4.4 vCPU-hours."]}}